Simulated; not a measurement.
{"formula": "NaFeBr4", "space_group": "Pnma", "property": "relaxed structure and formation energy", "method": {"name": "r²SCAN+U+rVV10 (U = 2.5 eV on Fe)", "program": "dft", "known_error": "On oxides and halides with a U in our tests, it missed measured formation enthalpies by 0.03 eV per atom and volumes by 2% on average. Its competing phases and elements may have used any of our builds. Put on one zero, their energies agreed within 0.13 meV per atom in nine of ten, but about one magnetic run in fifty ended in another state."}, "notes": ["A learned potential took the relaxation's first steps, and DFT finished it. No distortion of lower symmetry was looked for, except any that an order of spins or orbitals brings, so the crystal may be unstable against one.", "The hull is built from a list of measured and predicted phases of these elements, in the same method. Most of those were relaxed by a learned potential and then loosely by DFT, which in a few left the potential's cell as it was.", "The energies of the metals with a U, and of O₂, F₂ and Cl₂, each have a shift that is fitted to measured formation enthalpies.", "A label such as Br1 counts that element's sites, in the structure's order.", "The formation energy is relative to bcc Na, Fe's fitted energy and solid Br₂.", "Its gap is called direct or indirect in the zone of the magnetic cell, which is twice as large as the crystal's primitive cell and folds its bands.", "In our tests on five chlorides and bromides, the gap in r²SCAN with a U was up to 1.5 eV too narrow.", "r²SCAN+U+rVV10 can choose the wrong magnetic order, or give one to a crystal that really has none."], "structure": {"cell": {"a": 13.662, "b": 7.413, "c": 7.337}, "sites": [["Na", "4c", 0.1543, 0.25, 0.0486], ["Fe", "4c", 0.3988, 0.25, 0.2993], ["Br", "4c", 0.038, 0.25, 0.385], ["Br", "4c", 0.4496, 0.25, 0.6062], ["Br", "8d", 0.2023, 0.4984, 0.7354]], "relaxed_in": "r²SCAN+U+rVV10 (U = 2.5 eV on Fe)", "before_relaxation": {"source": "a calculated one from the Materials Project", "space_group": "Pnma", "cell": {"a": 13.759, "b": 7.539, "c": 7.478}, "sites": [["Na", "4c", 0.1544, 0.25, 0.0468], ["Fe", "4c", 0.3984, 0.25, 0.3], ["Br", "4c", 0.0367, 0.25, 0.379], ["Br", "4c", 0.4483, 0.25, 0.5996], ["Br", "8d", 0.2005, 0.5016, 0.7381]]}}, "values": {"formation_energy_eV_per_atom": -1.017, "energy_above_hull_meV_per_atom": 22, "band_gap_eV": 2.31, "gap_is_direct": true, "least_direct_gap_eV": 2.31, "density_g_per_cm3": 3.56, "volume_Å3_per_atom": 30.96, "magnetic_order": "antiferromagnetic", "kind_of_order_is_decided_in_this_method": true, "net_moment_μB_per_formula_unit": 0.0, "dimensions_of_bonding": 3, "is_polar": false, "nearest_neighbours_Å": {"Fe–Br": 2.33, "Na–Br": 2.94}, "neighbours": {"Na": "6 Br (1 at 2.94, 3 at 3.02 and 2 at 3.03 Å) [NaBr₆ trigonal prism]", "Fe": "4 Br (1 at 2.33, 1 at 2.36 and 2 at 2.37 Å) [FeBr₄ tetrahedron, angles 104 to 111°]", "Br1": "1 Fe at 2.33 Å and 1 Na at 2.94 Å", "Br2": "1 Fe at 2.36 Å and 1 Na at 3.02 Å", "Br3": "1 Fe at 2.37 Å and 2 Na at 3.02 and 3.03 Å"}, "shortest_distances_of_other_pairs_Å": {"Na–Fe": 3.66}, "lowest_mixture_of_other_formulas": [{"formula": "FeBr3", "space_group": "R-3", "share_of_atoms": 0.667, "formation_energy_eV_per_atom": -0.658, "structure_is_from": "the Materials Project"}, {"formula": "NaBr", "space_group": "Fm-3m", "share_of_atoms": 0.333, "formation_energy_eV_per_atom": -1.8, "structure_is_from": "the Materials Project"}], "energy_above_that_mixture_meV_per_atom": 22}, "notes_on_the_results": {"notes": ["Through its 6 Br, Na shares edges with 2 Fe, and corners with 4 Na (Na–Br–Na 149°) and 2 Fe. Through its 4 Br, Fe shares edges with 2 Na, and corners with 2 Na.", "Another structure of this formula, one built by analogy with a form of NaFeCl₄, in space group P2_12_12_1, is level with the crystal, and its volume is about 3% smaller.", "Occupations of the d shells' natural orbitals, out of 1 for each spin, with U = 2.5 eV on Fe: Fe, majority 1.00 × 5 and minority 0.28 × 2, 0.24, 0.13, 0.11."]}, "run_times": {"relaxation_and_ground_state": ["The learned potential PET-OMat, first guess at the structure, which DFT may not use (24 atoms): 11 s on 4 vCPUs (AMD EPYC).", "r²SCAN+U+rVV10 single point, 22 runs (spin-polarised): from 6 s (24 atoms, 18 k-points, light settings) to 70 s (48 atoms, 32 k-points) on 16 vCPUs, summing to 7.7 min.", "r²SCAN+U+rVV10 single point (24 atoms, 18 k-points, light settings): 33 s on 4 vCPUs (Intel Xeon).", "r²SCAN+U+rVV10 relaxation (24 atoms, 18 k-points, spin-polarised, 6 steps): 62 s on 16 vCPUs (Intel Xeon).", "r²SCAN+U+rVV10 single point with band energies, 2 runs (48 atoms, 32 k-points, spin-polarised): 64 s (bands at 10 k-points) and 1.8 min (bands at 16 k-points) on 16 vCPUs (Intel Xeon).", "Together these used 3.1 vCPU-hours."]}}